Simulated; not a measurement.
{"property": "core-level binding energies and their shifts (XPS)", "surface": "bare Ge(100), with buckled dimers (p(2×2))", "species": "GaMe3 (trimethylgallium), adsorbed whole. Its Ga is bonded to 1 Ge of the surface.", "structure_from": "r²SCAN+rVV10 in our DFT code relaxed it, after a search with a learned potential. It's the lowest structure found in which the adsorbate stays whole, but the search also met a lower product of a reaction.", "series": ["Core levels after adsorption of compounds of Ga on bare Ge(100), with buckled dimers (p(2×2)), changing the ligands", "Core levels after adsorption of the compounds MMe3 on bare Ge(100), with buckled dimers (p(2×2)), changing the central atom M", "Core levels after adsorption of GaMe3 on the bare (100) faces of group IV, changing the crystal", "Core levels after adsorption of GaMe3 on Ge(100), changing how the surface is ended"], "slab": "The slab was cut from the bulk crystal, with 7 atomic layers and an H-capped back. The lowest 2 layers and their H are held. Here its cell has 56 Ge, 25 H, Ga and 3 C in all, on 1.28 nm², which makes 0.78 of the added species per nm². The p(2×2) buckling stands in for the real face's closely related c(4×2).", "definition": "A binding energy is the energy that takes one electron out of that atom's core shell, with the other electrons relaxed and the nuclei held, as in the main line of an X-ray photoelectron spectrum (XPS). It counts from the clean face's vacuum level, with the substrate's own lines held where they are on the clean face, as spectra are aligned in practice. A measured spectrum counts from the sample's Fermi level, and so lies several eV lower, so it's the distances between the lines here, the substrate's included, that compare with one. A shift is this line less the other, so that a positive one is a higher binding energy. Its initial-state part is the change in the depth of the shell's Kohn–Sham level without a hole, and its final-state part is the rest, which is negative where the hole is better screened. Satellites, multiplets and vibrations are left out.", "method": "Plane-wave PAW DFT in VASP 6.6.1, in r²SCAN, HSE06 and PBEsol, all on that one structure, with a cutoff of 450 eV, real-space projectors, Gaussian smearing of 0.05 eV, a shifted 2×2 mesh, and the Coulomb kernel cut off across the vacuum. The PAW files are Ge_d, H, Ga_d and C. Each energy is the difference of two self-consistent total energies, with and without the hole (ΔSCF). The hole is spherical and has no spin, and the rest of the core is frozen. The runs have no spin. The electron leaves the slab. Our own classical correction turns the thin slab, with a hole in every cell, into a thick solid with one hole. It treats the hole as a charge in a layered dielectric (after Komsa and Pasquarello, Phys. Rev. Lett. 110, 095505, 2013), whose permittivity is the slab's own answer to a field in r²SCAN. With a hole the bands' fillings are held, with few or no empty bands, so VASP's warnings of too few bands and of their order are expected. The energy is minimised until a step gains under 3 meV, or for at most 16 steps (twice, if those still gain over 30), in PBEsol from the ground state's orbitals, and then in each other functional from the last one's. That aims at the state which grows out of the ground state, though where the hole pulls an empty level down, electrons can drift into it. Ge's 3d shell is in the valence, so a hole in its 3p shell stands in for one in 3d. HSE06 took one point of that mesh, plus r²SCAN's change from there to the whole mesh. Charges are Bader's, from critic2, and count the hole's own. They're only a rough guide to a shift, since a hole makes its atom's basin swell, and the border between two atoms of one element moves easily. So a species' gain of Bader electrons overstates what the hole draws from the slab, most of all where its atom is bonded to the surface. A bond here is a distance within about 0.4 Å of the sum of two covalent radii.", "scale": "The calculation gives only differences, so each functional is made to match one measured line of each element, which no shift depends on: Ga 2p3/2 at 1116.4 eV from the Fermi level in gallium (as given by the X-Ray Data Booklet), with HSE06 made to match r²SCAN on GaMe3 gas instead; C 1s at 290.84 eV in CH4 gas (as given by Wang and Chong, 2025); Ge 3d5/2 at 36.85 eV in GeH4 gas (our estimate from the unresolved doublet's 36.9 eV in Perry and Jolly, 1973, on a later calibration). ", "known_errors": "Our lab check was on bare and ended faces of Si, Ge, diamond and SiC, small organic molecules on Si and Ge, and bare III–V faces. r²SCAN missed 31 measured shifts between two lines of one element in one sample by 0.12 eV on average, or 25% of their mean size (HSE06 by 0.12 eV and PBEsol by 0.14 eV), and by 0.6 at most, and had the right sign in 24 of the 25 of 0.2 eV or more. It missed 6 distances between lines of unlike elements by 0.17 eV on average, or 0.06% (HSE06 by 0.16 eV and PBEsol by 0.24 eV), and by 0.3 at most. In a change of those from one species or surface to another it missed by 0.23 eV, or 25% of the changes' mean size. That met our own marks. It had no case like this one, with such a species on this sort of substrate, so these values' errors may be larger. The scale of Ga is set in a metallic crystal, and carries over to other materials less well. On such scales r²SCAN's binding energies of gases were off from measurements by -0.1 to +0.1 eV for Sn, -1.2 to -0.3 eV for Ti, -1.1 to -0.3 eV for Cr, +0.3 to +0.4 eV for Fe and +0.2 to +0.9 eV for Co (at most 0.3%), and no other element was tested. A distance between such a line and another element's has that error too, and shifts between like compounds should be surer. On the molecules by which we chose the PAW files, r²SCAN's shifts differed on average from those of all-electron PySCF, whose whole core relaxes, by 0.04 eV for Ga (2%; 4 molecules; 0.29 eV in the final-state part alone), 0.05 eV for C (1%; 10 molecules; 0.03 eV in the final-state part alone) and 0.04 eV for Ge (1%; 5 molecules; 0.10 eV in the final-state part alone). In tests on a few insulators and semiconductors, a line moved by 0.03 eV on average and 0.16 at most with the holes twice as far apart, at the same coverage (21 holes, in PBEsol); by 0.03 eV on average and 0.10 at most with a thicker slab (9 holes, in PBEsol); by 0.01 eV on average and 0.08 at most with a finer k-mesh (15 holes, in PBEsol); by 0.03 eV on average and 0.13 at most with a cutoff of 600 eV and exact projectors (9 holes, in r²SCAN). No shift of a surface species from a free molecule was checked against measurements, and such a one also has the error of the face's vacuum level. The lines are for this coverage, and include the field of the species in the other cells. In three PBEsol tests outside metals, a quarter of the coverage moved a line by 0.14 to 0.37 eV, or 14 to 27% of the species' change to the vacuum level. A line also depends on its structure: bonds 0.02 Å shorter moved one molecule's Hf 4f by 0.22 eV.", "substrate": {"about": "Its own lines are of a hole on one atom near the clean slab's middle, which is only 4 Å under its outermost atoms, moved by their initial-state shifts to the mean of that element's atoms there.", "binding_energy_eV": {"Ge 3d5/2": {"r²SCAN": 33.8, "HSE06": 33.82, "PBEsol": 33.82}}, "standard_deviation_of_those_atoms'_levels_in_r²SCAN_eV": {"Ge": 0.07}, "electronic_permittivity_in_the_slab's_middle_in_r²SCAN": 17.8, "change_of_the_vacuum_level_from_the_clean_face's_in_r²SCAN_eV": 0.36}, "lines": [{"line": "Ga 2p3/2", "atom": "Ga1", "which_is": "Ga in GaMe3, bonded to 3 C, and to Ge of the surface", "atoms_like_it_with_itself": 1, "bond_lengths_ang": {"C": [1.97, 1.99, 1.99], "surface Ge": [2.67]}, "height_over_the_clean_face's_outermost_heavy_atom_ang": 2.1, "binding_energy_eV": {"r²SCAN": 1120.2, "HSE06": 1120.15, "PBEsol": 1120.14}, "shifts": [{"from": "free GaMe3's Ga bonded to 3 C", "eV": {"r²SCAN": -2.96, "HSE06": -3.01, "PBEsol": -2.94}, "initial-state_part_in_r²SCAN_eV": -0.72, "final-state_part_in_r²SCAN_eV": -2.24}], "in_r²SCAN": {"bader_charge_without_and_with_the_hole_e": [1.17, 1.34], "species'_gain_of_bader_electrons_with_the_hole": 0.35, "correction_for_the_hole's_images_already_included_eV": 2.67}}, {"line": "C 1s", "atom": "C2", "which_is": "C in GaMe3, bonded to 3 H and Ga", "atoms_like_it_with_itself": 3, "bond_lengths_ang": {"H": [1.09, 1.09, 1.09], "Ga": [1.99]}, "height_over_the_clean_face's_outermost_heavy_atom_ang": 1.8, "binding_energy_eV": {"r²SCAN": 287.39, "HSE06": 287.37, "PBEsol": 287.48}, "shifts": [{"from": "free GaMe3's C bonded to 3 H and Ga", "eV": {"r²SCAN": -2.19, "HSE06": -2.22, "PBEsol": -2.2}, "initial-state_part_in_r²SCAN_eV": -0.29, "final-state_part_in_r²SCAN_eV": -1.9}], "in_r²SCAN": {"bader_charge_without_and_with_the_hole_e": [-0.37, -1.21], "species'_gain_of_bader_electrons_with_the_hole": 0.16, "range_of_the_like_atoms'_initial-state_shifts_from_this_one_eV": [-0.24, 0.01], "correction_for_the_hole's_images_already_included_eV": 2.67}}, {"line": "Ge 3d5/2", "atom": "Ge3", "which_is": "surface Ge bonded to 3 Ge, and to Ga of the species", "atoms_like_it_with_itself": 1, "bond_lengths_ang": {"Ge": [2.49, 2.49, 2.5], "species Ga": [2.67]}, "height_over_the_clean_face's_outermost_heavy_atom_ang": -0.2, "binding_energy_eV": {"r²SCAN": 33.33, "HSE06": 33.4, "PBEsol": 33.4}, "shifts": [{"from": "the substrate's own line", "eV": {"r²SCAN": -0.47, "HSE06": -0.42, "PBEsol": -0.42}, "initial-state_part_in_r²SCAN_eV": -0.48, "final-state_part_in_r²SCAN_eV": 0.01}], "in_r²SCAN": {"bader_charge_without_and_with_the_hole_e": [0.03, -0.23], "correction_for_the_hole's_images_already_included_eV": 2.25}}], "agreement_of_the_functionals": {"shifts_whose_sign_they_agree_on": 3, "shifts_whose_sign_they_disagree_on": 0, "their_mean_span": "0.05 eV, or 3% of the shifts' mean size"}, "clean_face's_top_atoms'_binding_energies_in_r²SCAN_eV": ["Ge bonded to 3 Ge, 0.0 Å deep: 33.29", "Ge bonded to 4 Ge, 1.6 Å deep: 33.65", "Ge bonded to 3 Ge, 0.8 Å deep: 33.86"], "structure": {"about": "In Å, with z along the outward normal. The atoms with lines are numbered, and the rest of the species and the slab's nearest atoms follow.", "cell_ang": [[11.313, 0.0, 0.0], [0.0, 11.313, 0.0], [0.0, 0.0, 25.0]], "atoms": ["Ga1 0.00 0.00 0.00", "C2 -1.88 -0.53 -0.36", "Ge3 0.95 -1.00 -2.29", "C 0.55 1.87 -0.40", "H 0.09 2.56 0.32", "H 0.24 2.20 -1.39", "H 1.64 1.99 -0.32", "C 1.00 -0.97 1.40", "H 2.07 -0.79 1.33", "H 0.83 -2.05 1.34", "H 0.67 -0.64 2.38", "H -2.56 -0.05 0.36", "H -2.21 -0.25 -1.36", "H -2.01 -1.62 -0.25", "Ge 1.83 0.78 -3.78", "Ge -0.83 -1.89 -3.78", "Ge 2.64 -2.69 -3.00", "Ge 10.26 3.84 -3.68", "Ge 8.57 2.69 -2.18", "Ge 7.42 0.99 -3.68", "Ge 11.35 5.51 -2.12", "Ge 5.74 -0.09 -2.12", "Ge 3.99 1.52 -2.94"]}, "run_times": ["the ground state of a slab in VASP, in PBEsol and then r²SCAN, with its answer to a field (85 atoms): 1,676 s on 16 vCPUs (AMD EPYC).", "the ground state of a slab in VASP, in PBEsol and then r²SCAN and then HSE06 (85 atoms): 2,597 s on 16 vCPUs (AMD EPYC).", "a core hole of a slab in VASP, in PBEsol and then r²SCAN, 3 runs (85 atoms): 374 to 902 s each on 16 vCPUs (AMD EPYC).", "a core hole of a slab in VASP, in PBEsol and then r²SCAN and then HSE06, 3 runs (85 atoms): 1,604 to 2,604 s each on 16 vCPUs (AMD EPYC)."]}